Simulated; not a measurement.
{"formula": "Cu3Mo2O9", "space_group": "Pnma", "property": "altermagnetism and spin splitting", "method": {"name": "r²SCAN+U (U = 3 eV on Cu and 2.7 eV on Mo)", "program": "dft", "known_error": "Its classing of a given order agreed with a second analysis for all 137 antiferromagnets in our tests, and r²SCAN overstated the largest splitting by 40% in the one metal that we set against photoemission (Yang et al., arXiv:2405.12575)."}, "notes": ["These values belong to the calculated collinear order, which may well not be the real one, and another order would have others.", "A mean splitting is over a k-mesh with points where symmetry allows no splitting, which in our tests made it typically 5% too low, and can hide most of a small one.", "The remaining notes are on the crystal's structure and ground state.", "In our tests on ten oxides and oxychlorides of divalent Cu, the gap in r²SCAN with a U missed measured ones by 0.4 eV on average, and was from 1.0 too narrow to 0.4 too wide.", "r²SCAN+U can choose the wrong magnetic order, or give one to a crystal that really has none."], "values": {"is_altermagnet": true, "largest_spin_moment_within_a_sphere_μB": 0.73, "wave_type": "d", "mean_splitting_in_the_top_1_eV_of_filled_states_eV": 0.004, "mean_splitting_in_the_bottom_1_eV_of_empty_states_eV": 0.002, "largest_splitting_in_those_filled_states_eV": 0.021, "is_clearly_below_other_sorts_of_order": false, "best_other_order_less_best_altermagnet_meV_per_magnetic_atom": -0.3}, "measured": ["Measured: ordered moment 0.74 μB (for Cu, the largest of the copper sites' moments, at 1.6 K, by neutron diffraction, on a powder)."], "structure": {"cell": {"a": 7.74, "b": 6.869, "c": 14.609}, "sites": [["Cu", "4a", 0, 0, 0], ["Cu", "4c", 0.1582, 0.25, 0.1366], ["Cu", "4c", 0.2992, 0.25, 0.9342], ["Mo", "4c", 0.1434, 0.25, 0.3834], ["Mo", "4c", 0.2457, 0.25, 0.6616], ["O", "4c", 0.0406, 0.25, 0.6078], ["O", "4c", 0.0911, 0.25, 0.0095], ["O", "4c", 0.1857, 0.25, 0.2653], ["O", "4c", 0.2158, 0.25, 0.778], ["O", "4c", 0.4226, 0.25, 0.0972], ["O", "8d", 0.1315, 0.5384, 0.1278], ["O", "8d", 0.2365, 0.037, 0.4334]], "relaxed_in": "r²SCAN+U (U = 3 eV on Cu and 2.7 eV on Mo)", "starting_structure": "a measured one from the Crystallography Open Database"}, "ground_state": {"method": "r²SCAN+U", "program": "dft", "energy_above_hull_meV_per_atom": 9, "magnetic_order": "antiferromagnetic"}, "notes_on_the_results": {"notes": ["In the calculated order, spins are opposed in half of the Cu1–Cu2 pairs at 2.90 Å and in half of the Cu1–Cu3 pairs at 3.04 Å. An element's sites are numbered as they come in the structure. The real crystal's pattern can be another.", "It is an altermagnet, of d-wave type. No translation or inversion takes one spin's atoms to the other's, but a twofold screw rotation does. So the two spins' bands are split, with a sign that changes across two surfaces through Γ. Of the orders that were searched, the best that isn't an altermagnet lies 0.7 meV per Cu higher. An order that alternates from cell to cell is no altermagnet. For each of the 7 distinct ways to double the cell, the one that is most like this order was also run, with no atom moved from this order's own relaxed structure. The lowest of those, which alternates across the (100) planes, lies within 0.5 meV per Cu of it, which is too close to rank. The energy that is given for the best other order counts the lowest of the doubled cells too.", "The splittings leave out spin–orbit coupling, and are between each band and the same band of the other spin at its k-point. The largest splitting found in the top 1 eV of the filled states is 0.021 eV, between −0.65 and −0.63 eV from the valence top, at a point near k = (0.38, 0.38, 0.25). Bands are paired in order of energy, which understates a splitting where they cross. Here k is in the reciprocal axes of the conventional cell."]}, "run_times": {"this_property": ["r²SCAN+U single point, 8 runs (spin-polarised): from 1.7 min (56 atoms, 32 k-points) to 6.1 min (112 atoms, 16 k-points) on 16 vCPUs (AMD EPYC), summing to 31 min."]}}